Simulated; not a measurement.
{"property": "core-level binding energies and their shifts (XPS)", "surface": "bare CoSi₂(111), ending in a Si–Co–Si trilayer", "species": "AlMe2(OiPr) (isopropoxodimethylaluminium), adsorbed whole. Its O is bonded to 1 Si of the surface; its Al is bonded to 1 Co of the surface.", "structure_from": "r²SCAN+rVV10 in our DFT code relaxed it, after a search with a learned potential. It's the lowest structure found in which the adsorbate stays whole, but the search also met a lower product of a reaction. In that functional it lies at -2.42 eV from the clean slab and the free adsorbate.", "series": ["Core levels after adsorption of compounds of Al on bare CoSi₂(111), ending in a Si–Co–Si trilayer, changing the ligands", "Core levels after adsorption of AlMe2(OiPr) on bare silicides and aluminides, changing the compound"], "slab": "The slab was cut from the bulk crystal, with 3 Si–Co–Si trilayers. The lowest is held at the bulk's places. Here its cell has 54 Si, 27 Co, Al, 5 C, 13 H and O in all, on 1.10 nm², which makes 0.91 of the added species per nm².", "definition": "A binding energy is the energy that takes one electron out of that atom's core shell, with the other electrons relaxed and the nuclei held, as in the main line of an X-ray photoelectron spectrum (XPS). It counts from the Fermi level. For a shift from a gas, the clean face's work function is added. A shift is this line less the other, so that a positive one is a higher binding energy. Its initial-state part is the change in the depth of the shell's Kohn–Sham level without a hole, and its final-state part is the rest, which is negative where the hole is better screened. Satellites, multiplets and vibrations are left out.", "method": "Plane-wave PAW DFT in VASP 6.6.1, in r²SCAN, RPBE and PBEsol, all on that one structure, with a cutoff of 450 eV, real-space projectors, Gaussian smearing of 0.15 eV, a shifted 3×3 mesh, and the Coulomb kernel cut off across the vacuum. The PAW files are Si_GW, Co, Al_GW, C, H and O. Each energy is the difference of two self-consistent total energies, with and without the hole (ΔSCF). The hole is spherical and has no spin, and the rest of the core is frozen. The runs have no spin. The electron goes to the Fermi level. Our own classical correction, for a charge and its mirror image with the calculated dipole, takes out the repulsion of the hole's periodic images. Charges are Bader's, from critic2, and count the hole's own. They're only a rough guide to a shift, since a hole makes its atom's basin swell, and the border between two atoms of one element moves easily. So a species' gain of Bader electrons overstates what the hole draws from the slab, most of all where its atom is bonded to the surface. A bond here is a distance within about 0.4 Å of the sum of two covalent radii.", "scale": "The calculation gives only differences, so each functional is made to match one measured line of each element, which no shift depends on: Al 2p3/2 at 72.7 eV from the Fermi level in aluminium (as given by Preobrajenski et al., 2021); O 1s at 539.9 eV in H2O gas (as given by Ozaki et al., 2016); C 1s at 290.84 eV in CH4 gas (as given by Wang and Chong, 2025); Co 2p3/2 at 778.06 eV from the Fermi level in CoTe₂ (as given by Shelke et al., 2025); Si 2p3/2 at 107.1 eV in SiH4 gas (our estimate from the 107.3 eV that Ozaki et al., 2016 give for Si 2p, which we take for the doublet's centre).", "known_errors": "Our lab check was on faces of metals, clean and with atoms or small molecules. r²SCAN missed 19 measured shifts of the substrate's own top atoms by 0.07 eV on average, or 20% of their mean size (RPBE by 0.06 eV and PBEsol by 0.06 eV), and by 0.1 at most, and had the right sign in 15 of the 15 of 0.2 eV or more. It missed 34 binding energies by 0.20 eV on average, or 0.05% (RPBE by 0.26 eV and PBEsol by 0.27 eV), and by 0.7 at most. In a change of those from one species or surface to another it missed by 0.29 eV, or 23% of the changes' mean size. That met our own marks. It had no case like this one, with such a species on this sort of substrate, so these values' errors may be larger. The scale of Al and Co is set in a metallic crystal, and carries over to other materials less well. On such scales r²SCAN's binding energies of gases were off from measurements by -0.1 to +0.1 eV for Sn, -1.2 to -0.3 eV for Ti, -1.1 to -0.3 eV for Cr, +0.3 to +0.4 eV for Fe and +0.2 to +0.9 eV for Co (at most 0.3%), and no other element was tested. A distance between such a line and another element's has that error too, and shifts between like compounds should be surer. On the molecules by which we chose the PAW files, r²SCAN's shifts differed on average from those of all-electron PySCF, whose whole core relaxes, by 0.15 eV for Al (6%; 6 molecules; 0.09 eV in the final-state part alone), 0.03 eV for O (2%; 8 molecules; 0.05 eV in the final-state part alone), 0.05 eV for C (1%; 10 molecules; 0.03 eV in the final-state part alone), 0.04 eV for Co (5%; 2 molecules; 0.17 eV in the final-state part alone) and 0.18 eV for Si (7%; 6 molecules; 0.11 eV in the final-state part alone). In tests on Al, Cu or Ru, a line moved by 0.02 eV on average and 0.07 at most with the holes twice as far apart, at the same coverage (6 holes, in PBEsol); by 0.01 eV on average and 0.02 at most with a finer k-mesh (6 holes, in PBEsol); by 0.04 eV on average and 0.14 at most with a cutoff of 600 eV and exact projectors (6 holes, in r²SCAN). At the top of a tall species the holes' distance moved one by 0.11 eV. No thicker slab of a metal was tested. No shift of a surface species from a free molecule was checked against measurements, and such a one also has the error of the face's vacuum level. The lines are for this coverage, and include the field of the species in the other cells. In three PBEsol tests outside metals, a quarter of the coverage moved a line by 0.14 to 0.37 eV, or 14 to 27% of the species' change to the vacuum level. A line also depends on its structure: bonds 0.02 Å shorter moved one molecule's Hf 4f by 0.22 eV.", "substrate": {"about": "Its own lines are of a hole in a supercell of 81 atoms of the bulk crystal, at the slab's calculated lattice. The scales' crystals have lattices of their own, so even a pure metal's line can differ a little from the one that sets its scale.", "binding_energy_eV": {"Co 2p3/2": {"r²SCAN": 778.54, "RPBE": 778.61, "PBEsol": 778.59}, "Si 2p3/2": {"r²SCAN": 99.39, "RPBE": 99.5, "PBEsol": 99.58}}, "clean_face's_work_function_eV": {"r²SCAN": 5.29, "RPBE": 5.06, "PBEsol": 5.2}, "work_function_with_the_species_in_r²SCAN_eV": 4.67}, "lines": [{"line": "Al 2p3/2", "atom": "Al1", "which_is": "Al in AlMe2(OiPr), bonded to O and 2 C, and to Co of the surface", "atoms_like_it_with_itself": 1, "bond_lengths_ang": {"O": [1.91], "C": [1.98, 1.98], "surface Co": [2.61]}, "height_over_the_clean_face's_outermost_heavy_atom_ang": 2.0, "binding_energy_eV": {"r²SCAN": 72.47, "RPBE": 72.55, "PBEsol": 72.5}, "shifts": [{"from": "free AlMe2(OiPr)'s Al bonded to O and 2 C", "eV": {"r²SCAN": -1.68, "RPBE": -1.74, "PBEsol": -1.68}, "initial-state_part_in_r²SCAN_eV": 0.95, "final-state_part_in_r²SCAN_eV": -2.63}], "in_r²SCAN": {"bader_charge_without_and_with_the_hole_e": [2.23, 1.81], "species'_gain_of_bader_electrons_with_the_hole": 1.04, "correction_for_the_hole's_images_already_included_eV": -0.04}}, {"line": "O 1s", "atom": "O2", "which_is": "O in AlMe2(OiPr), bonded to C and Al, and to Si of the surface", "atoms_like_it_with_itself": 1, "bond_lengths_ang": {"C": [1.48], "Al": [1.91], "surface Si": [1.73]}, "height_over_the_clean_face's_outermost_heavy_atom_ang": 1.7, "binding_energy_eV": {"r²SCAN": 531.99, "RPBE": 531.98, "PBEsol": 532.14}, "shifts": [{"from": "free AlMe2(OiPr)'s O bonded to C and Al", "eV": {"r²SCAN": 0.48, "RPBE": 0.34, "PBEsol": 0.42}, "initial-state_part_in_r²SCAN_eV": 2.96, "final-state_part_in_r²SCAN_eV": -2.48}], "in_r²SCAN": {"bader_charge_without_and_with_the_hole_e": [-1.47, -0.9], "species'_gain_of_bader_electrons_with_the_hole": 0.37, "correction_for_the_hole's_images_already_included_eV": -0.04}}, {"line": "C 1s", "atom": "C3", "which_is": "C in AlMe2(OiPr), bonded to H, O and 2 C", "atoms_like_it_with_itself": 1, "bond_lengths_ang": {"H": [1.1], "O": [1.48], "C": [1.51, 1.51]}, "height_over_the_clean_face's_outermost_heavy_atom_ang": 2.6, "binding_energy_eV": {"r²SCAN": 286.09, "RPBE": 286.08, "PBEsol": 286.14}, "shifts": [{"from": "free AlMe2(OiPr)'s C bonded to H, O and 2 C", "eV": {"r²SCAN": -0.51, "RPBE": -0.65, "PBEsol": -0.6}, "initial-state_part_in_r²SCAN_eV": 1.58, "final-state_part_in_r²SCAN_eV": -2.09}], "in_r²SCAN": {"bader_charge_without_and_with_the_hole_e": [0.4, -0.65], "species'_gain_of_bader_electrons_with_the_hole": 0.43, "correction_for_the_hole's_images_already_included_eV": -0.07}}, {"line": "C 1s", "atom": "C4", "which_is": "C in AlMe2(OiPr), bonded to 3 H and Al", "atoms_like_it_with_itself": 2, "bond_lengths_ang": {"H": [1.09, 1.09, 1.1], "Al": [1.98]}, "height_over_the_clean_face's_outermost_heavy_atom_ang": 3.0, "binding_energy_eV": {"r²SCAN": 282.63, "RPBE": 282.77, "PBEsol": 282.81}, "shifts": [{"from": "free AlMe2(OiPr)'s C bonded to 3 H and Al", "eV": {"r²SCAN": -1.66, "RPBE": -1.74, "PBEsol": -1.66}, "initial-state_part_in_r²SCAN_eV": 0.44, "final-state_part_in_r²SCAN_eV": -2.1}], "in_r²SCAN": {"bader_charge_without_and_with_the_hole_e": [-0.74, -1.36], "species'_gain_of_bader_electrons_with_the_hole": 0.37, "correction_for_the_hole's_images_already_included_eV": -0.12}}, {"line": "C 1s", "atom": "C5", "which_is": "C in AlMe2(OiPr), bonded to 3 H and C", "atoms_like_it_with_itself": 2, "bond_lengths_ang": {"H": [1.09, 1.09, 1.09], "C": [1.51]}, "height_over_the_clean_face's_outermost_heavy_atom_ang": 3.4, "binding_energy_eV": {"r²SCAN": 284.61, "RPBE": 284.7, "PBEsol": 284.66}, "shifts": [{"from": "free AlMe2(OiPr)'s C bonded to 3 H and C", "eV": {"r²SCAN": -0.39, "RPBE": -0.5, "PBEsol": -0.46}, "initial-state_part_in_r²SCAN_eV": 1.22, "final-state_part_in_r²SCAN_eV": -1.61}], "in_r²SCAN": {"bader_charge_without_and_with_the_hole_e": [0.08, -1.09], "species'_gain_of_bader_electrons_with_the_hole": 0.31, "correction_for_the_hole's_images_already_included_eV": -0.17}}, {"line": "Co 2p3/2", "atom": "Co6", "which_is": "surface Co bonded to 7 Si, and to Al of the species", "atoms_like_it_with_itself": 1, "bond_lengths_ang": {"Si": "2.23 to 2.33", "species Al": [2.61]}, "height_over_the_clean_face's_outermost_heavy_atom_ang": -0.6, "binding_energy_eV": {"r²SCAN": 778.52, "RPBE": 778.57, "PBEsol": 778.55}, "shifts": [{"from": "the substrate's own line", "eV": {"r²SCAN": -0.02, "RPBE": -0.04, "PBEsol": -0.04}, "initial-state_part_in_r²SCAN_eV": 0.05, "final-state_part_in_r²SCAN_eV": -0.07}], "in_r²SCAN": {"bader_charge_without_and_with_the_hole_e": [-1.52, -1.17], "correction_for_the_hole's_images_already_included_eV": 0.0}}, {"line": "Si 2p3/2", "atom": "Si7", "which_is": "surface Si bonded to 3 Co and 3 Si, and to O of the species", "atoms_like_it_with_itself": 1, "bond_lengths_ang": {"Co": [2.27, 2.3, 2.3], "Si": [2.58, 2.59, 2.6], "species O": [1.73]}, "height_over_the_clean_face's_outermost_heavy_atom_ang": 0.0, "binding_energy_eV": {"r²SCAN": 99.67, "RPBE": 99.75, "PBEsol": 99.82}, "shifts": [{"from": "the substrate's own line", "eV": {"r²SCAN": 0.28, "RPBE": 0.25, "PBEsol": 0.25}, "initial-state_part_in_r²SCAN_eV": 0.2, "final-state_part_in_r²SCAN_eV": 0.08}], "in_r²SCAN": {"bader_charge_without_and_with_the_hole_e": [1.09, 0.26], "correction_for_the_hole's_images_already_included_eV": 0.0}}], "agreement_of_the_functionals": {"shifts_whose_sign_they_agree_on": 6, "shifts_whose_sign_they_disagree_on": 0, "other_shifts_within_0.1_eV_of_zero_in_one_or_more": 1, "their_mean_span": "0.08 eV, or 12% of the shifts' mean size"}, "clean_face's_top_atoms'_binding_energies_in_r²SCAN_eV": ["Si bonded to 3 Co and 3 Si, 0.0 Å deep: 98.54", "Co bonded to 7 Si, 0.7 Å deep: 778.24", "Si bonded to 4 Co and 3 Si, 1.4 Å deep: 99.23", "Si bonded to 4 Co, 2.9 Å deep: 99.33"], "structure": {"about": "In Å, with z along the outward normal. The atoms with lines are numbered, and the rest of the species and the slab's nearest atoms follow.", "cell_ang": [[11.259, 0.0, 0.0], [-5.629, 9.75, 0.0], [0.0, 0.0, 22.0]], "atoms": ["Al1 0.00 0.00 0.00", "O2 -1.64 -0.94 -0.29", "C3 -2.66 -1.53 0.61", "C4 1.22 -1.17 1.03", "C5 -3.29 -0.41 1.41", "Co6 0.15 0.08 -2.61", "Si7 -1.74 -1.01 -2.02", "C -0.41 1.64 1.02", "H -0.54 1.34 2.07", "H -1.32 2.17 0.72", "H 0.41 2.37 1.01", "H 2.26 -0.83 1.01", "H 1.22 -2.22 0.73", "H 0.90 -1.13 2.08", "C -2.01 -2.60 1.45", "H -4.11 -0.81 2.00", "H -3.69 0.36 0.75", "H -2.57 0.05 2.09", "H -3.40 -1.97 -0.06", "H -1.53 -3.35 0.81", "H -1.27 -2.18 2.12", "H -2.77 -3.10 2.05", "Si 2.00 -1.01 -2.00", "Si 0.14 2.23 -2.00", "Co -1.75 -3.19 -2.75", "Co -3.63 0.07 -2.76", "Si 0.15 -2.09 -3.42", "Si -1.72 1.15 -3.42", "Si 2.02 1.16 -3.45", "Si 0.13 0.07 -4.94", "Si -3.64 -2.11 -3.42", "Si -3.62 -4.28 -2.02", "Si -5.51 -1.01 -2.02", "Si -3.63 2.24 -2.04", "Si 0.13 -4.27 -2.04", "Co -5.50 -3.19 -2.64", "Co -1.73 3.32 -2.63", "Co 2.01 -3.17 -2.63"]}, "run_times": ["the ground state of a slab in VASP, in PBEsol and then RPBE and then r²SCAN (101 atoms): 2,183 s on 16 vCPUs (AMD EPYC).", "a core hole of a slab in VASP, in PBEsol and then RPBE and then r²SCAN, 7 runs (101 atoms): 998 to 2,164 s each on 16 vCPUs (AMD EPYC, Intel Xeon)."]}